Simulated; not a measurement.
{"formula": "MgSeO3", "space_group": "Pnma", "property": "band gap", "method": {"name": "HSE06, without phonons or spin–orbit coupling, but for the values that name the coupling", "program": "dft"}, "notes": ["Coordinates of k are in the reciprocal axes of the conventional cell.", "The remaining notes are on the crystal's structure and ground state.", "A crystal with this formula and space group has been made, but this one began from another, predicted structure, and needn't have the same arrangement of atoms."], "caution": "The crystal's structure or ground state is in some doubt; see the notes after the results.", "structure": {"cell": {"a": 5.584, "b": 5.393, "c": 9.163}, "sites": [["Mg", "4c", 0.0022, 0.25, 0.226], ["Se", "4c", 0.3921, 0.25, 0.9086], ["O", "4c", 0.2719, 0.25, 0.0786], ["O", "8d", 0.2411, 0.5021, 0.3277]], "relaxed_in": "r²SCAN", "starting_structure": "a calculated one from the Open Quantum Materials Database"}, "values": {"band_gap_eV": 6.24, "gap_type": "indirect", "valence_top_at": "Γ", "conduction_bottom_at": "zone-boundary point k = (0, 0.5, 0.5)", "least_direct_gap_eV": 6.4, "least_direct_gap_at": "zone-boundary point k = (0, 0.5, 0.5)", "band_gap_with_spin_orbit_eV": 6.24}, "ground_state": {"method": "r²SCAN", "program": "dft", "energy_above_hull_meV_per_atom": 45, "band_gap_eV": 5.09, "magnetic_order": "none"}, "notes_on_the_results": {"notes": ["Spin–orbit coupling doesn't change the gap in r²SCAN on this structure, and so is taken not to change HSE06's.", "The remaining notes are on the crystal's structure and ground state.", "The crystal lies 45 meV per atom above another structure of this formula, one built by analogy with a form of NiSeO₃, in space group C2/c."], "on_the_method": {"known_error": "In our tests on 19 crystals other than halides to which it gave over 6 eV, HSE06 missed the measured gap, mostly an edge of absorption, by 0.65 eV on average, and was usually too narrow."}}, "run_times": {"this_property": ["HSE06 single point with band energies (20 atoms, 18 k-points, bands at 8 k-points): 18 s on 16 vCPUs (AMD EPYC).", "r²SCAN+SOC single point with band energies (20 atoms, 36 k-points, with a search for the band edges over many further k-points): 11 s on 16 vCPUs (AMD EPYC).", "Together these used 7.7 vCPU-minutes.", "Of these, the runs added for a study of the band edges with spin–orbit coupling (methods run: r²SCAN+SOC) used 2.9 vCPU-minutes.", "A calculation may also rest on runs that weren't added for it."]}}